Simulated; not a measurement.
{"material": "amorphous SiO₂/largely crystalline HfO₂ with an oxide layer of Sc, at 3.6×10¹⁴ cations/cm²", "family": "thinner and thicker dipole layers between amorphous silica and largely crystalline hafnia", "design": {"dopant": "Sc", "codopant": null, "share": 50, "cations": 4}, "added_cations_1e14_per_cm2": {"Sc": 3.63}, "method": "Learned potentials made this structure. NEP89 quenched the two films, and PET-MAD relaxed them, and then, with every mass set to 25 u, melted the middle of the stack at 5000 K, held it at 3200 K for 4.5 ps, cooled it to 1400 K in 9 ps and then to 100 K, and relaxed it. r²SCAN at 500 eV (PAW, Γ point, dipole correction) then relaxed it for up to 12 steps, towards 0.12 eV/Å. Atoms tagged 0 stayed where the potentials put them, and those tagged 2 moved as one body. The undoped stacks' and crystalline oxides' values were calculated beforehand in the DFT code, with the same PAW files. A threshold shift is the vacuum step of a blank, which is the same stack with a layer of HfO₂, less this stack's. The blank's layer has as many cations as this one. What HSE06 adds to the blank is taken from a blank with eight. No cell was tested for whether bonds still join the silica to the hafnia.", "check_against_measurements": "At this dose the method failed its check. With La, Al and Y, mean shifts from the blank were 0.165 V off, where predicting no shift gives 0.166, though the three came out in the measured order. From the stack with no layer, which wasn't the check's zero, they were 0.05 V off. The measured values were interpolated or scaled from other doses, and the other elements and quantities are unchecked at this one. Measured with Sc alone, in other stacks: −0.05 V for a whole film of its oxide, with fixed charge taken out (Adachi et al., ECS Transactions 11(4), 157, 2007).", "limits": "There is no silicon channel, gate metal or fixed charge, and the layer was put at the interface by hand. The potentials have no explicit long-range electrostatics. PET-MAD's energies favour large dipoles more than r²SCAN's do, so it probably exaggerates differences between layers. The slab's free faces can set its gap. The melt's height is fixed by an assumed volume for each oxide, which the added thickness mostly repeats.", "note": "This is one small glass. Its step scatters from glass to glass by 0.6 to 1.2 V, depending on the layer, so only the mean of many is a prediction. A state's shares are as the DFT code divides it among the atoms, and another division would give other shares.", "zero_of_the_shifts": "The blank only adds HfO₂ to HfO₂, which should shift nothing, yet its vacuum step lies 0.21 ± 0.05 V from that of the stack with no layer, for an unknown cause. So the zero of these shifts is unsure by about that much, and those from the blank were mostly more negative than the measured ones. This layer's mean shift is negative from the blank and positive from the stack with no layer, so the calculation doesn't show which way it moves a threshold.", "threshold_shift_of_all_cells_V": {"mean": -0.007, "standard_error": 0.067, "cells": 128, "mean_from_the_stack_with_no_layer": 0.206}, "r2SCAN": {"vacuum_step_hafnia_less_silica_eV": -1.931, "slab_gap_eV": 3.702, "highest_filled_state_shares": {"O": 0.96, "Si": 0.01, "Hf": 0.02, "Sc": 0.01}, "lowest_empty_state_shares": {"O": 0.45, "Si": 0.0, "Hf": 0.54, "Sc": 0.0}, "threshold_shift_V": 0.576, "largest_force_left_eV_per_angstrom": 0.099, "dopants": {"Sc": {"effective_coordination_number": 4.87, "oxygen_bond_angstrom": 2.064, "share_of_its_oxygens_on_Si": 0.47, "share_of_its_oxygens_on_Hf": 0.71}}, "Si_O_Si_bridges": 41, "oxygens_on_one_Si": 14, "O_O_bonds": 0}, "structure_from_the_learned_potentials": {"cell_angstrom": [10.5, 10.5, 28.0], "elements": "O O O O O O Si Si O Si Si O Si Si O O O Si O O O O O Si O Si O O O O O O Si O O Si Si Si O Si O O O O Si O O O Si O O Si Si Si O Si O O O Si O Si O O O Si O O O Si O O O Hf O Hf O O Hf O O O O O Hf Hf O O O O O O Hf O Hf O O O O Hf O O O O O O Hf Hf Hf Hf O O Hf O O O Hf Hf O O O Hf O O O Hf Hf Hf O Hf O O O Hf Hf O O Hf O O O O O Hf O Sc O O Sc Sc Sc O O O", "tags": "0100101101011100000011111000011001011101100101010000111000100011111111112112211222121222121121121111222111121211222221222121222221211211121121111111111111", "positions_angstrom": [[6.141, 8.973, 7.553], [1.747, 3.006, 13.658], [9.391, 1.949, 9.313], [10.166, 5.298, 6.507], [0.844, 7.753, 10.147], [6.963, 2.756, 8.665], [8.341, 3.195, 9.426], [1.999, 10.208, 12.429], [1.742, 6.793, 5.735], [4.484, 8.928, 10.78], [8.683, 5.002, 7.113], [8.476, 0.173, 11.356], [9.097, 4.022, 12.385], [2.398, 0.639, 15.418], [5.403, 3.307, 6.707], [3.148, 7.397, 7.911], [1.824, 9.548, 8.236], [3.17, 6.574, 6.507], [3.683, 3.306, 8.685], [4.172, 9.455, 9.302], [5.925, 9.461, 11.292], [7.721, 3.871, 13.294], [8.945, 7.932, 11.378], [3.77, 3.352, 10.352], [4.542, 7.283, 10.618], [0.199, 6.823, 6.257], [8.494, 9.266, 6.829], [4.538, 7.1, 5.778], [6.724, 8.22, 5.257], [4.619, 2.176, 11.0], [1.71, 5.965, 14.739], [7.877, 6.436, 6.891], [0.592, 8.653, 8.823], [2.29, 3.552, 11.014], [10.077, 9.801, 9.306], [8.997, 0.395, 9.824], [0.073, 8.034, 11.552], [9.212, 5.95, 16.235], [7.638, 0.006, 9.067], [8.021, 6.605, 11.645], [7.974, 4.848, 16.17], [3.407, 5.007, 6.758], [8.854, 4.558, 8.686], [7.268, 6.63, 13.084], [5.357, 8.448, 6.196], [6.544, 1.222, 12.7], [4.016, 9.436, 6.538], [3.731, 1.528, 15.302], [8.147, 7.855, 6.047], [7.968, 3.675, 6.427], [6.979, 1.038, 6.72], [7.304, 10.127, 7.54], [1.402, 2.704, 12.106], [5.368, 5.958, 10.126], [7.158, 9.39, 13.48], [4.506, 4.257, 7.674], [0.11, 7.644, 7.659], [5.345, 5.358, 8.587], [9.71, 6.877, 15.026], [3.329, 9.028, 7.986], [9.567, 7.525, 5.279], [6.842, 2.643, 7.055], [7.94, 3.342, 10.985], [5.919, 3.145, 15.009], [3.307, 9.385, 11.838], [7.07, 10.316, 12.166], [4.749, 4.65, 10.917], [2.108, 10.344, 14.045], [6.911, 6.294, 10.49], [0.323, 6.17, 13.99], [0.606, 9.447, 12.11], [1.792, 1.161, 11.766], [10.495, 3.449, 22.741], [6.906, 9.088, 17.124], [8.79, 6.556, 17.705], [10.494, 10.139, 21.215], [5.244, 9.021, 20.928], [6.906, 5.016, 19.072], [4.263, 3.088, 16.42], [5.243, 6.299, 20.729], [5.244, 3.769, 20.919], [6.992, 3.45, 22.738], [2.444, 4.213, 16.531], [8.744, 9.024, 20.922], [5.1, 0.94, 18.614], [6.994, 4.888, 21.209], [10.496, 6.255, 22.68], [10.492, 1.006, 22.692], [0.027, 4.898, 19.166], [1.743, 9.019, 20.924], [0.872, 7.3, 18.069], [8.759, 9.084, 17.868], [1.743, 7.547, 22.312], [3.469, 10.14, 19.078], [0.687, 3.413, 15.301], [8.745, 3.774, 20.926], [0.082, 1.837, 18.475], [2.321, 10.08, 16.701], [4.999, 6.038, 14.015], [5.126, 5.953, 18.42], [5.251, 1.048, 20.731], [8.744, 6.301, 20.726], [3.491, 8.695, 22.743], [6.962, 10.496, 19.09], [5.631, 7.857, 18.151], [0.085, 9.911, 19.139], [7.585, 2.357, 16.006], [1.744, 2.3, 22.317], [9.809, 7.864, 18.963], [5.243, 7.548, 22.315], [10.135, 4.687, 13.774], [5.074, 5.093, 16.573], [10.496, 4.886, 21.209], [3.494, 6.252, 22.684], [1.748, 6.296, 20.726], [10.492, 8.696, 22.739], [3.494, 10.133, 21.214], [8.929, 0.693, 18.466], [6.993, 6.256, 22.683], [6.994, 8.697, 22.741], [8.745, 1.054, 20.731], [1.764, 5.487, 18.072], [1.746, 3.767, 20.922], [7.851, 0.477, 16.586], [3.495, 3.446, 22.74], [3.495, 4.885, 21.21], [8.743, 7.551, 22.311], [5.245, 2.302, 22.313], [3.496, 1.004, 22.684], [8.712, 4.479, 18.418], [1.74, 1.047, 20.734], [7.005, 7.708, 15.698], [3.288, 6.806, 17.424], [6.994, 10.139, 21.216], [5.958, 7.933, 14.1], [9.387, 2.585, 15.298], [8.275, 2.648, 17.935], [8.744, 2.301, 22.318], [1.283, 1.628, 16.102], [10.415, 4.902, 16.694], [6.998, 1.007, 22.692], [10.294, 2.988, 11.92], [3.364, 2.06, 18.104], [1.758, 0.861, 18.349], [5.82, 2.427, 17.497], [6.176, 2.907, 12.008], [3.477, 4.951, 19.102], [0.567, 6.973, 12.649], [6.598, 4.996, 14.607], [3.574, 6.254, 15.402], [3.776, 8.78, 17.261], [9.131, 5.439, 11.59], [5.233, 10.206, 17.03], [4.264, 8.188, 15.302]]}, "structure_after_r2SCAN": {"cell_angstrom": [10.5, 10.5, 28.0], "elements": "O O O O O O Si Si O Si Si O Si Si O O O Si O O O O O Si O Si O O O O O O Si O O Si Si Si O Si O O O O Si O O O Si O O Si Si Si O Si O O O Si O Si O O O Si O O O Si O O O Hf O Hf O O Hf O O O O O Hf Hf O O O O O O Hf O Hf O O O O Hf O O O O O O Hf Hf Hf Hf O O Hf O O O Hf Hf O O O Hf O O O Hf Hf Hf O Hf O O O Hf Hf O O Hf O O O O O Hf O Sc O O Sc Sc Sc O O O", "tags": "0100101101011100000011111000011001011101100101010000111000100011111111112112211222121222121121121111222111121211222221222121222221211211121121111111111111", "positions_angstrom": [[6.141, 8.973, 7.553], [2.078, 2.714, 13.53], [9.391, 1.949, 9.313], [10.166, 5.298, 6.507], [0.956, 7.745, 10.11], [6.963, 2.756, 8.665], [8.332, 3.189, 9.438], [2.152, 10.014, 12.42], [1.742, 6.793, 5.735], [4.6, 8.882, 10.729], [8.683, 5.002, 7.113], [8.564, 0.095, 11.346], [9.399, 3.815, 12.416], [2.856, 0.401, 15.368], [5.403, 3.307, 6.707], [3.148, 7.397, 7.911], [1.824, 9.548, 8.236], [3.17, 6.574, 6.507], [3.683, 3.306, 8.685], [4.172, 9.455, 9.302], [6.012, 9.499, 11.192], [8.111, 3.576, 13.397], [9.136, 7.7, 11.395], [3.913, 3.303, 10.343], [4.753, 7.258, 10.59], [0.199, 6.823, 6.257], [8.494, 9.266, 6.829], [4.538, 7.1, 5.778], [6.724, 8.22, 5.257], [4.822, 2.17, 11.013], [2.084, 5.609, 14.608], [7.877, 6.436, 6.891], [0.592, 8.653, 8.823], [2.409, 3.382, 10.963], [10.077, 9.801, 9.306], [9.01, 0.397, 9.807], [0.255, 7.866, 11.562], [9.661, 5.628, 16.133], [7.638, 0.006, 9.067], [8.24, 6.344, 11.583], [8.445, 4.511, 16.091], [3.407, 5.007, 6.758], [8.854, 4.558, 8.686], [7.522, 6.302, 13.035], [5.357, 8.448, 6.196], [6.7, 1.041, 12.835], [4.016, 9.436, 6.538], [4.214, 1.245, 15.216], [8.147, 7.855, 6.047], [7.968, 3.675, 6.427], [6.979, 1.038, 6.72], [7.304, 10.127, 7.54], [1.592, 2.454, 12.009], [5.491, 5.886, 10.125], [7.292, 9.12, 13.337], [4.506, 4.257, 7.674], [0.11, 7.644, 7.659], [5.345, 5.358, 8.587], [10.133, 6.607, 14.959], [3.329, 9.028, 7.986], [9.567, 7.525, 5.279], [6.842, 2.643, 7.055], [7.959, 3.247, 11.01], [6.294, 2.9, 14.877], [3.432, 9.186, 11.833], [7.175, 10.189, 12.133], [4.782, 4.644, 10.912], [2.374, 10.193, 14.014], [7.066, 6.134, 10.471], [0.704, 5.913, 13.874], [0.735, 9.249, 12.233], [1.949, 0.912, 11.654], [11.165, 3.009, 22.579], [7.499, 8.761, 16.897], [9.287, 6.233, 17.611], [11.163, 9.7, 21.053], [5.913, 8.581, 20.766], [7.546, 4.602, 18.928], [4.792, 2.79, 16.345], [5.913, 5.859, 20.567], [5.914, 3.33, 20.757], [7.661, 3.01, 22.576], [2.995, 4.001, 16.459], [9.413, 8.585, 20.76], [5.739, 0.584, 18.446], [7.663, 4.448, 21.047], [11.166, 5.816, 22.518], [11.161, 0.566, 22.53], [0.689, 4.426, 19.02], [2.412, 8.58, 20.762], [1.421, 6.922, 18.015], [9.402, 8.779, 17.567], [2.412, 7.107, 22.15], [4.119, 9.771, 18.936], [1.177, 3.163, 15.212], [9.414, 3.335, 20.764], [0.664, 1.5, 18.468], [2.852, 9.812, 16.626], [5.289, 5.691, 13.957], [5.803, 5.638, 18.305], [5.921, 0.609, 20.569], [9.413, 5.862, 20.564], [4.16, 8.256, 22.581], [7.61, 10.114, 18.908], [6.3, 7.534, 18.02], [0.691, 9.536, 18.98], [8.088, 2.058, 15.759], [2.413, 1.861, 22.155], [10.336, 7.562, 18.778], [5.912, 7.109, 22.153], [10.504, 4.448, 13.665], [5.627, 4.804, 16.472], [11.165, 4.446, 21.047], [4.164, 5.813, 22.522], [2.418, 5.857, 20.564], [11.161, 8.257, 22.577], [4.163, 9.694, 21.052], [9.523, 0.353, 18.243], [7.662, 5.816, 22.521], [7.664, 8.258, 22.579], [9.414, 0.614, 20.569], [2.419, 5.175, 18.11], [2.415, 3.328, 20.76], [8.372, 0.17, 16.347], [4.164, 3.007, 22.578], [4.164, 4.446, 21.048], [9.412, 7.112, 22.149], [5.915, 1.862, 22.151], [4.166, 0.565, 22.522], [9.362, 4.065, 18.262], [2.409, 0.607, 20.572], [7.35, 7.331, 15.515], [3.888, 6.509, 17.445], [7.663, 9.7, 21.054], [6.204, 7.616, 13.982], [9.926, 2.279, 15.16], [8.872, 2.27, 17.715], [9.414, 1.862, 22.156], [1.825, 1.434, 16.113], [10.853, 4.584, 16.589], [7.668, 0.567, 22.53], [10.474, 2.706, 11.878], [3.989, 1.722, 18.047], [2.353, 0.557, 18.297], [6.41, 2.076, 17.311], [6.328, 2.752, 12.187], [4.182, 4.543, 18.966], [0.874, 6.744, 12.54], [6.963, 4.8, 14.648], [3.93, 5.905, 15.367], [4.322, 8.474, 17.169], [9.367, 5.19, 11.537], [5.811, 9.855, 16.864], [4.576, 7.863, 15.212]]}, "run_times": ["melt and quench of 2 cells with the learned potential PET-MAD, 64 runs (154 atoms): 1,883 to 4,346 s each on 4 vCPUs (AMD EPYC, Intel Xeon).", "r²SCAN relaxation, 128 runs (154 atoms): 101 to 874 s each on 16 vCPUs (AMD EPYC, Intel Xeon).", "HSE06 single point, 4 runs (154 atoms): 328 to 434 s each on 16 vCPUs (AMD EPYC)."]}